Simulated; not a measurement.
{"formula": "Sc8PtAl2", "space_group": "Immm", "property": "plasma frequency and Fermi velocity", "method": {"name": "r²SCAN", "program": "The DFT code and BoltzTraP2 26.3.1", "known_error": "In our tests on 28 metals, its plasma frequencies missed the measured ones by 13% in the median and were mostly too high, most of all in the magnets Fe and FeSn, at 1.7 and 2.6 times the measured."}, "notes": ["BoltzTraP2 interpolated the bands from 328 irreducible k-points. The sums over the Fermi surface are at 300 K, without spin–orbit coupling. The plasma frequency is Drude's, unscreened. All electrons are taken to have one mean free path λ, which isn't calculated. Correlations that make electrons heavier are left out.", "These are the figures of the magnetic order that is given, and can change much with that order.", "The remaining notes are on the crystal's structure and ground state.", "r²SCAN can give a metal moments that are too large, or that the real one lacks, and can choose the wrong order."], "values": {"plasma_frequency_eV": 1.76, "rms_fermi_velocity_1e5_m_per_s": 2.03, "resistivity_times_mean_free_path_1e-16_ohm_m2": 34.6, "lowest_plasma_frequency_eV": 0.99, "highest_plasma_frequency_eV": 2.09, "resistivity_times_mean_free_path_along_best_axis_1e-16_ohm_m2": 23.3, "resistivity_times_mean_free_path_along_worst_axis_1e-16_ohm_m2": 108}, "structure": {"cell": {"a": 4.918, "b": 6.607, "c": 14.651}, "sites": [["Sc", "4g", 0, 0.2566, 0], ["Sc", "4i", 0, 0, 0.186], ["Sc", "8l", 0, 0.2307, 0.3662], ["Pt", "2b", 0, 0.5, 0.5], ["Al", "4j", 0.5, 0, 0.3146]], "relaxed_in": "r²SCAN", "starting_structure": "a calculated one from the Alexandria database"}, "ground_state": {"method": "r²SCAN", "program": "dft", "energy_above_hull_meV_per_atom": 74, "magnetic_order": "antiferromagnetic"}, "notes_on_the_results": {"notes": ["The plasma frequency is 2.09 eV along a, 2.00 along b and 0.99 along c, with a root mean square of 1.76. On their own k-mesh, these sums have 0.62 states per eV and atom at the Fermi level.", "The resistivity times λ is 23.3 × 10⁻¹⁶ Ω m² along a, 28.9 along b and 108 along c, with a harmonic mean of 34.6.", "The remaining notes are on the crystal's structure and ground state.", "The crystal's relaxation began in space group C2/m with 11 atoms in the primitive cell, and ended within 0.03 Å of the higher symmetry of space group Immm."]}, "run_times": {"this_property": ["r²SCAN single point with band energies, 5 runs (22 atoms, 192 k-points, spin-polarised): from 70 s (bands at 52 k-points) to 5.3 min (bands at 128 k-points) on 16 vCPUs, summing to 15 min.", "BoltzTraP2, band interpolation and Boltzmann transport, 3 runs (22 atoms): from 4 s (24 bands, 52 irreducible k-points) to 7 s (24 bands, 328 irreducible k-points) on 4 vCPUs (Intel Xeon), summing to 15 s.", "Together these used 4.1 vCPU-hours."]}}